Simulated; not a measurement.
{"formula": "MnVO4", "space_group": "Pc", "property": "electric field gradients and quadrupole couplings", "method": {"name": "r²SCAN+U (U = 1.7 eV on Mn and 1 eV on V)", "program": "dft", "known_error": "In our tests on 74 crystals, none a known magnet or with a U, 83 quadrupole couplings lay typically 10% from the measured ones, but small ones can be far off, and in four salts with nearly degenerate d orbitals Fe's Mössbauer splittings were mostly 1.6 to 3 times too large."}, "notes": ["The gradients are for atoms at rest. Vzz is the tensor's principal value of largest size. A coupling is the size of eQVzz/h, for the isotope's tabulated quadrupole moment Q (Stone, IAEA, INDC(NDS)-0833, 2021). A site's number counts its element's sites in the structure's order.", "The gradients are those of the magnetic state, whose order, uneven filling of the orbitals or slight distortion can give a site a gradient or an asymmetry that the structure's symmetry forbids. Where it makes a site's atoms differ, the largest is given. An NQR line leaves out the hyperfine field of that order, which would split it.", "The remaining notes are on the crystal's structure and ground state.", "In our tests on oxides, the gap in r²SCAN with a U missed measured ones by 0.5 eV on average, and was about as often too wide as too narrow.", "r²SCAN+U can choose the wrong magnetic order, or give one to a crystal that really has none.", "With a U, an order of the d orbitals can distort a crystal far more than it really does."], "caution": "Some of these results are doubtful; see the notes after them.", "values": {"sites": {"Mn": {"Vzz_1e21_V_per_m2": 2.34, "asymmetry": 0.87, "isotope": "55Mn", "quadrupole_coupling_size_MHz": 18.6, "highest_NQR_line_MHz": 5.03}, "V": {"Vzz_1e21_V_per_m2": -6.64, "asymmetry": 0.93, "Vzz_axis": "at 89° to its shortest bond (to O)", "isotope": "51V", "quadrupole_coupling_size_MHz": 8.35, "highest_NQR_line_MHz": 1.62}, "O1": {"Vzz_1e21_V_per_m2": -6.57, "asymmetry": 0.82, "isotope": "17O", "quadrupole_coupling_size_MHz": 4.07, "highest_NQR_line_MHz": 1.11}, "O2": {"Vzz_1e21_V_per_m2": -3.54, "asymmetry": 0.57, "isotope": "17O", "quadrupole_coupling_size_MHz": 2.19, "highest_NQR_line_MHz": 0.622}, "O3": {"Vzz_1e21_V_per_m2": 3.72, "asymmetry": 0.96, "isotope": "17O", "quadrupole_coupling_size_MHz": 2.3, "highest_NQR_line_MHz": 0.613}, "O4": {"Vzz_1e21_V_per_m2": -6.62, "asymmetry": 0.21, "isotope": "17O", "quadrupole_coupling_size_MHz": 4.09, "highest_NQR_line_MHz": 1.22}}}, "structure": {"cell": {"a": 4.818, "b": 4.45, "c": 5.654, "beta": 93.32}, "sites": [["Mn", "2a", 0, 0.243, 0], ["V", "2a", 0.4967, 0.2454, 0.6546], ["O", "2a", 0.1894, 0.0238, 0.7176], ["O", "2a", 0.3381, 0.4908, 0.971], ["O", "2a", 0.6563, 0.0019, 0.9714], ["O", "2a", 0.8077, 0.4576, 0.7517]], "relaxed_in": "r²SCAN+U (U = 1.7 eV on Mn and 1 eV on V)", "starting_structure": "a calculated one from the Alexandria database"}, "ground_state": {"method": "r²SCAN+U", "program": "dft", "energy_above_hull_meV_per_atom": 43, "magnetic_order": "ferromagnetic"}, "notes_on_the_results": {"notes": ["By Löwdin's projections, V's d orbitals hold 3.14 electrons, and dxy + dx²−y² − (dxz + dyz)/2 − dz² is −0.05, with z along the axis of Vzz. These counts move charge from anions to cations, so they compare only between sites with like neighbours, and to about 0.03 electron. A positive imbalance makes Vzz more positive, but uneven p orbitals, which aren't counted, often outweigh it.", "Where the asymmetry is near 1, Vzz's sign and axis say little.", "The remaining notes are on the crystal's structure and ground state.", "The crystal's relaxation began in space group Pnc2 with 12 atoms in the primitive cell, and didn't keep that symmetry.", "Another structure of this formula, one from the Materials Project in space group Imma, lies 38 meV per atom below the crystal.", "The gap depends on the magnetic order: on the k-points of the final runs in r²SCAN+U, an order with opposed spins at +17.0 meV per Mn has a gap about 0.5 eV wider than the given order's.", "The electrons with a U may settle in several states, and this is the lowest that a search found in this cell."]}, "run_times": {"this_property": ["r²SCAN+U single point with electric field gradients (24 atoms, 360 k-points, spin-polarised): 4.5 min on 16 vCPUs (Intel Xeon).", "r²SCAN+U single point (24 atoms, 360 k-points, spin-polarised): 3.9 min on 16 vCPUs (Intel Xeon).", "Together these used 2.2 vCPU-hours."]}}